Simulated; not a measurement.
{"property": "capture of carriers at a defect's level", "host": "β-Si₃N₄", "formula": "Si3N4", "space_group": "P6_3/m", "defect": "an interstitial H next to an interstitial O", "symbol": "H_i–O_i", "level": "(-2/-3)", "method": "Every value is calculated by DFT, and not measured, in our plane-wave PAW DFT code. Each is under its method's name: the screened hybrid HSE06; DD-r²SCAN, which is r²SCAN with a share of 1/ε∞ = 0.248 of unscreened exact exchange; the middle-range hybrid HISS; or plain r²SCAN, whose gap is too narrow. The cell has 168 sites, on r²SCAN's lattice, with one mean-value k-point and smooth cutoffs centred on 510 eV (HSE06 and HISS) and 540 eV (DD-r²SCAN and r²SCAN). Each charge's start came from a search of many sites, shapes and spins in r²SCAN and HSE06, on an earlier build. HSE06 relaxed those starts. To find two states that a downhill path joins, one charge's structure is then given the other charge and relaxed. Each method relaxed both states at those spins, and followed each along the line through the minima, with closed shells kept unpolarised. Lower electronic states were searched for at both minima's structures, and not at the other points. The points take a looser SCF tolerance than the default, which moved a test's energy by under 0.2 meV. Where the carrier leaves its orbital on the defect, the difference of the two curves is extended as a straight line. Levels have Kumagai and Oba's correction (Phys. Rev. B 89, 195205), and count from that method's own band edges. The ions beyond the cell are added, as a second vibration that a point charge displaces, to the relaxation energies, Huang–Rhys factors, light, barriers and cross-sections. Cross-sections follow Alkauskas, Yan and Van de Walle (Phys. Rev. B 90, 075202), on each method's anharmonic curves. All take HSE06's electron–phonon coupling with the bands within 26 meV of the edge, uncorrected for the cell's charge, and a point charge's Sommerfeld factor at HSE06's harmonic mean mass. That analysis is by our own code. There is no spin–orbit coupling, dispersion term, vibrational entropy or narrowing of the gap by vibrations.", "lab_check": {"result": "This kind missed most of the marks that were set before it was compared with measurements. Only its levels passed. The figures are HSE06's, mostly for Si, Ge and GaN, and no gate oxide or silicon nitride was checked.", "levels": "Passed in HSE06 and DD-r²SCAN, and missed in the other two. 55 of 57 were found, and missed by 0.13 eV on average (10% of the gap), and by up to 0.67. DD-r²SCAN's missed by 0.13, HISS's by 0.18 and r²SCAN's by 0.28. Differences within a host missed by 0.14 eV, which is 90% of their mean size, though those over 0.2 eV had the right sign in 93% of pairs. The only three in oxides (Ga₂O₃ and ZnO) were all about 0.4 eV too shallow (34 to 71% of their depth). HSE06's gaps of GaN and AlN are 8% too narrow, and the other hybrids' 5 to 16% too wide. Oxides' gaps may be further off.", "relaxation_energies": "Missed. 20 were too large by 0.17 eV on average (53% of the measured mean), as an offset and not a factor, and the other hybrids' were larger still. In GaN about 0.07 eV of that comes from how the measured ones are defined. Changes within a host were good to 28%, and those over 0.1 eV had the right sign in 96% of pairs. Ten phonon energies were 37% too low, largely as they leave out the ions beyond the cell.", "light": "Missed. All 16 energies were too low, by 0.45 eV on average (17%; DD-r²SCAN's missed by 12% and HISS's by 11%) and by up to 1.3 in ZnO, though changes over 0.2 eV within a host all had the right sign. Ten widths in GaN were within 11% on average, but their order was unreliable.", "cross_sections": "Missed badly. 30 of 44 got a value. The 16 that release under three times their relaxation energy were off by a median factor of 10, and by up to 10⁵. The other 14 were off by a median factor of about 6,000, and by up to 10¹⁰ or more, nearly all too low, as were all 7 at attractive centres.", "barriers": "Missed. The cross-sections' own had a value for only 11, which missed by 0.02 eV on average, or as much as their size. Of the 16 classical barriers on the curves, 8 were under 0.1 eV, and the rest were 0.12 to 2.3 eV. So a high barrier or a small cross-section here doesn't show that the real capture is slow."}, "known_error": "A random sample, of 69 levels of 25 defects, was repeated in HSE06 in a cell about twice as large, at one k-point. In gaps over 2 eV the levels moved by 0.3% of the gap on average, the relaxation energies by 1.5% of their mean and the barriers by 5% of theirs. In narrower gaps those were 1.3%, 7% and 27%, the last mostly in a few cases. Cross-sections typically moved under twofold, but at worst by over 10⁵ (in Ge). By the later, fuller set of those repeats, about one in nine distances between the minima, and one in seven Huang–Rhys factors, moved by 10% or more. Searching 26 crossings in all coordinates changed their barriers by about 20% of their mean, and lowered 5 by over 0.1 eV. In a small cell, VASP's HSE06 repeated 172 sums of the two relaxation energies to 0.3% of their mean in the wider gaps, and to 0.5% in the narrower. In one more it ended in another electronic state, and was 55% higher. A barrier that rests on an extended curve is rough. Searching 61 defects again, with three times the random moves, found a lower state at 7 of their 183 stable charges (4%).", "definitions": "Q is the mass-weighted distance along the straight line from the higher charge's minimum (x = 0) to the lower's (x = 1). A charge's relaxation energy is its energy at the other's structure above its own minimum. Its phonon energy is from the cell's curvature along Q about that minimum, and its Huang–Rhys factor counts the phonons in its relaxation. A barrier on the curves is the least classical energy at which the two states meet, with the carrier at its band's edge. Tunnelling or a crossing off the line can make a real activation energy far lower, and a repulsive centre's field adds to it. Marcus's is (released − λ)²/4λ, for the mean relaxation energy λ, where the two are within twofold. A capture is inverted if it releases more than the final charge's relaxation energy. Light's energies are vertical ones, between the level and that band's edge. They're given where they lie in the gap and both charges keep the carrier on the defect, and don't show that it glows. A width is at half height, for a Gaussian. It takes one vibration along the line for all those in the cell, and so is narrower than they would give wherever soft and stiff ones both take part. A cross-section is for direct capture by many phonons alone, into one final structure, and is the coefficient over √(3kT/m), with the density-of-states mass. It leaves out capture through excited or hydrogen-like states, other vibrations, Auger capture and light, so a real one can be far larger. The carrier is taken to be in its band, though many oxides trap holes by themselves. A host's atom between the sites, with an empty site beside it, has sometimes just swung aside by about 1 Å, with its bonds whole. A small v is a vacancy.", "notes_with_values_in_HSE06_unless_they_name_another_method": ["Some of these results are doubtful; see the notes after them."], "band_gap_eV": {"HSE06": 5.77, "DD-r²SCAN": 6.95, "HISS": 6.62, "r²SCAN": 4.99}, "level_above_valence_band_eV": {"HSE06": 5.64, "DD-r²SCAN": 6.38, "HISS": 6.37, "r²SCAN": 5.08}, "distance_between_the_minima_u½Å": {"HSE06": 2.65, "DD-r²SCAN": 2.64, "HISS": 2.62, "r²SCAN": 2.68}, "longest_move_of_an_atom_Å": {"HSE06": 0.26, "DD-r²SCAN": 0.26, "HISS": 0.25, "r²SCAN": 0.26}, "part_of_each_relaxation_energy_from_ions_beyond_the_cell_eV": 0.21, "states": [{"charge": -2, "net_spin_μB": 1, "structure_in_HSE06": "One Si lies between the sites, with 1 O at 1.59 Å and 3 N at 1.73 to 1.76 Å. One O lies between the sites, with 2 Si at 1.59 to 1.90 Å. One H lies between the sites, with 1 N at 1.00 Å. A 4-fold site of Si is empty, 1.32 Å from the Si, 2.91 Å from the O and 1.01 Å from the H.", "relaxation_energy_eV": {"HSE06": 1.97, "DD-r²SCAN": 2.09, "HISS": 2.15, "r²SCAN": 1.96}, "phonon_energy_meV": {"HSE06": 44, "DD-r²SCAN": 47, "HISS": 48, "r²SCAN": 44}, "Huang_Rhys_factor": {"HSE06": 41.0, "DD-r²SCAN": 42.0, "HISS": 42.0, "r²SCAN": 42.0}}, {"charge": -3, "net_spin_μB": 0, "structure_in_HSE06": "One Si lies between the sites, with 1 O at 1.59 Å and 3 N at 1.68 to 1.75 Å. One O lies between the sites, with 2 Si at 1.59 to 1.89 Å. One H lies between the sites, with 1 N at 1.01 Å. A 4-fold site of Si is empty, 1.34 Å from the Si, 2.93 Å from the O and 1.02 Å from the H. Of the host's other atoms, these have drawn together: Si–Si from 2.91 to 2.40 Å and Si–Si from 3.05 to 2.52 Å.", "relaxation_is_a_rough_one_from_an_extended_curve_in": "HSE06 and r²SCAN", "relaxation_energy_eV": {"HSE06": 1.58, "DD-r²SCAN": 1.59, "HISS": 1.6, "r²SCAN": 1.48}, "phonon_energy_meV": {"HSE06": 51, "DD-r²SCAN": 51, "HISS": 52, "r²SCAN": 50}, "Huang_Rhys_factor": {"HSE06": 29.0, "DD-r²SCAN": 28.0, "HISS": 28.0, "r²SCAN": 27.0}}], "electron_capture": {"reaction": "H_i–O_i(-2) + e⁻ → H_i–O_i(-3)", "centre": "repulsive", "energy_released_eV": {"HSE06": 0.12, "DD-r²SCAN": 0.57, "HISS": 0.25, "r²SCAN": -0.09}, "barrier_on_the_curves_eV": {"HSE06": 0.41, "DD-r²SCAN": 0.24, "HISS": 0.39, "r²SCAN": 0.52}, "Marcus's_barrier_eV": {"HSE06": 0.38, "DD-r²SCAN": 0.22, "HISS": 0.35, "r²SCAN": 0.48}, "absorbed_light_that_frees_the_carrier_eV": {"HSE06": 2.1, "DD-r²SCAN": 2.66, "HISS": 2.4, "r²SCAN": 1.87}, "doubts_on_the_cross_section": "A point charge overstates the repulsion of so heavy or weakly screened a carrier.", "direct_multiphonon_cross_section_at_300_K_cm²": {"HSE06": "under 1e-24", "DD-r²SCAN": 3.5e-23, "HISS": "under 1e-24", "r²SCAN": "under 1e-24"}, "in_HSE06": {"coupling_eV_per_u½Å": 0.036, "coupling_taken_at": "H_i–O_i(-3)", "Sommerfeld_factor_at_300_K": 1.1e-05}}, "hole_capture": {"reaction": "H_i–O_i(-3) + h⁺ → H_i–O_i(-2)", "centre": "attractive", "energy_released_eV": {"HSE06": 5.64, "DD-r²SCAN": 6.38, "HISS": 6.37, "r²SCAN": 5.08}, "barrier_rests_on_an_extended_curve_in": "HSE06, DD-r²SCAN, HISS and r²SCAN", "barrier_on_the_curves_eV": {"HSE06": "over 2.5", "DD-r²SCAN": "over 2.5", "HISS": "over 2.5", "r²SCAN": 2.02}, "Marcus's_barrier_eV": {"HSE06": 2.1, "DD-r²SCAN": "over 2.5", "HISS": "over 2.5", "r²SCAN": 1.64}, "emitted_light_eV": {"HSE06": 3.67, "DD-r²SCAN": 4.29, "HISS": 4.22, "r²SCAN": 3.12}, "its_width_at_0_K_eV": {"HSE06": 0.78, "DD-r²SCAN": 0.81, "HISS": 0.83, "r²SCAN": 0.78}, "doubts_on_the_cross_section": "An attractive centre often captures much faster through its hydrogen-like states.", "direct_multiphonon_cross_section_at_300_K_cm²": {"HSE06": "under 1e-24", "DD-r²SCAN": "under 1e-24", "HISS": "under 1e-24", "r²SCAN": "under 1e-24"}, "in_HSE06": {"coupling_eV_per_u½Å": 0.045, "coupling_taken_at": "H_i–O_i(-3)", "Sommerfeld_factor_at_300_K": 62.0}}, "agreement_between_methods": {"the_level_lies": {"in the gap's upper half": "HSE06, DD-r²SCAN and HISS", "outside the gap": "r²SCAN"}, "the_lower_barrier_on_the_curves_is": {"the electron's": "HSE06, DD-r²SCAN, HISS and r²SCAN"}, "the_electron's_capture_is": {"not inverted": "HSE06, DD-r²SCAN, HISS and r²SCAN"}, "the_hole's_capture_is": {"inverted": "HSE06, DD-r²SCAN, HISS and r²SCAN"}, "range_of_λ_among_the_hybrids_as_percent_of_its_mean": 5}, "atoms_in_HSE06": {"orbital_that_takes_the_carrier": "By Löwdin's projections at x = 0.5 and one k-point, which can make like atoms differ, it has 23% on Si4 (mostly p), 18% on Si5 (mostly p), 10% on Si3 (mostly p), 7% on N9 (mostly p), 7% on N2 (mostly s) and 7% on N8 (mostly p), and 13% on the half of the atoms that is furthest from the defect.", "columns": "atom | place at x = 0, in Å from the defect's middle | move to x = 1, in Å | moments at x = 0 and 1, in μB | Bader charges likewise", "nearest_atoms": ["Si1 | -0.43 0.25 -0.09 | -0.04 -0.02 -0.10 | 0.02 0.00 | 3.21 3.21", "O1 | -1.77 1.11 -0.08 | -0.03 -0.01 -0.09 | 0.00 0.00 | -1.67 -1.67", "H1 | 1.50 -0.94 0.24 | 0.01 0.03 0.07 | 0.00 0.00 | 0.41 0.44", "N1 | 2.23 -1.56 -0.06 | -0.01 0.02 0.00 | 0.00 0.00 | -2.02 -2.06", "N2 | 0.51 0.53 1.33 | -0.02 -0.07 -0.17 | 0.06 0.00 | -2.42 -2.43", "N3 | -0.80 -1.44 -0.09 | -0.02 -0.02 -0.04 | 0.01 0.00 | -2.40 -2.40", "N4 | 0.53 0.61 -1.52 | -0.02 0.00 -0.07 | 0.00 0.00 | -2.40 -2.41", "Si2 | -1.85 3.01 -0.05 | 0.01 -0.03 -0.01 | 0.00 0.00 | 3.19 3.18", "N5 | -0.10 2.88 -0.01 | -0.01 -0.01 -0.01 | 0.01 0.00 | -2.36 -2.33", "N6 | 2.07 -1.43 2.80 | 0.00 0.09 0.01 | 0.00 0.00 | -2.39 -2.38", "Si3 | 0.67 -0.39 2.78 | 0.06 0.25 0.02 | 0.04 0.00 | 3.18 2.85", "Si4 | 0.62 2.27 1.58 | 0.04 -0.15 0.08 | 0.23 0.00 | 2.90 2.45", "N7 | -0.71 -1.47 2.82 | 0.03 0.08 0.00 | 0.00 0.00 | -2.39 -2.36", "N8 | -0.43 2.85 2.84 | 0.01 0.00 -0.01 | 0.09 0.00 | -2.52 -2.42", "N9 | 0.61 0.48 4.29 | -0.09 -0.04 0.17 | 0.06 0.00 | -2.42 -2.44", "Si5 | 0.54 2.21 4.12 | 0.03 -0.11 -0.06 | 0.20 0.00 | 2.98 2.86", "Si6 | 0.68 -0.43 5.74 | -0.02 -0.04 0.09 | 0.02 0.00 | 3.18 3.19", "N10 | -0.32 2.69 5.68 | 0.01 0.01 0.01 | 0.00 0.00 | -2.38 -2.36"]}, "curves_in_HSE06": {"columns": "x | Q in u½Å | the cell's energy in eV above its own minimum, of H_i–O_i(-2) | of H_i–O_i(-3). Brackets mark a point that the curve leaves out, as one charge's electrons are changing their state there or before it, and a dash one that wasn't obtained.", "points": ["-1.25 | -3.31 | 2.572 | –", "-0.91 | -2.41 | 1.394 | (2.859)", "-0.60 | -1.59 | 0.603 | (2.176)", "-0.29 | -0.77 | 0.141 | (1.684)", "0.00 | 0.00 | 0.000 | (1.258)", "0.25 | 0.66 | 0.104 | 0.845", "0.50 | 1.33 | 0.419 | 0.434", "0.75 | 1.99 | 0.965 | 0.122", "1.00 | 2.65 | 1.767 | 0.000", "1.28 | 3.38 | 2.980 | 0.180", "1.49 | 3.97 | 4.204 | 0.623", "1.72 | 4.57 | (5.657) | 1.422", "1.95 | 5.18 | – | 2.622"]}, "repeats": {"HSE06_in_84_sites_at_one_k_point": {"level_above_valence_band_eV": 5.69, "distance_u½Å": 2.69, "relaxation_energies_eV": [2.01, 1.48], "barriers_eV": {"electron": 0.45, "hole": "over 2.5"}}, "HSE06_in_336_sites_at_one_k_point": {"note": "A relaxation energy is a rough one, from an extended curve.", "level_above_valence_band_eV": 5.69, "distance_u½Å": 2.69, "relaxation_energies_eV": [1.97, 1.52], "barriers_eV": {"electron": 0.43, "hole": "over 2.5"}, "cross_sections_at_300_K_cm²": {"electron": "under 1e-24", "hole": "under 1e-24"}}}, "host_crystal": {"primitive_cell_Å": ["0.0000 0.0000 -2.9061", "3.8027 -6.5865 0.0000", "-7.6055 0.0000 0.0000"], "supercell_matrix": [[0, 2, 1], [0, 1, -1], [-4, -1, 0]], "nearest_image_Å": 13.2, "means_over_directions_in_r²SCAN": {"optical_permittivity": 4.02, "static_permittivity": 7.75, "mean_longitudinal_optical_phonon_meV": 130}, "masses_of_one_band_and_valley_in_HSE06": {"electron": {"density_of_states": 0.71, "harmonic_mean": 0.47}, "hole": {"density_of_states": 1.0, "harmonic_mean": 0.96}}}, "notes_on_the_results": {"notes_with_values_in_HSE06_unless_they_name_another_method": ["H_i–O_i(-2) is never the lowest charge (a negative U), by at least 0.99 eV: -1 and -3 are equal at 5.10 eV from the valence band's edge.", "This H_i–O_i(-3) lies 1.54 eV above the lowest that was found at that charge, and so is metastable. The level between the two charges' lowest states is at 4.10 eV from the valence band's edge.", "In the search for starts this pair at -3 lay above its separated parts at every Fermi level, so there it isn't bound, and would last only while they can't move.", "In r²SCAN the level lies outside the gap, so one of the two charges would give up its carrier to a band."]}, "run_times": ["HSE06 relaxation and search for lower electronic states in our DFT code, 4 runs (170 atoms): 19 to 33 s each on one H200.", "HSE06 in our DFT code: both charges' relaxations, the points of both curves, and the searches for lower electronic states, 3 runs (86 to 338 atoms): 90 to 398 s each on one H200.", "HSE06 relaxation of the perfect supercell, and band edges in the primitive cell, in our DFT code, 3 runs (84 to 336 atoms): 9 to 15 s each on one H200.", "HSE06 electron–phonon couplings with the band edges in our DFT code, 2 runs (170 to 338 atoms): 44 to 173 s each on one H200.", "DD-r²SCAN in our DFT code: both charges' relaxations, the points of both curves, and the searches for lower electronic states (170 atoms): 173 s on one H200.", "DD-r²SCAN relaxation of the perfect supercell, and band edges in the primitive cell, in our DFT code (168 atoms): 16 s on one H200.", "HISS in our DFT code: both charges' relaxations, the points of both curves, and the searches for lower electronic states (170 atoms): 258 s on one H200.", "HISS relaxation of the perfect supercell, and band edges in the primitive cell, in our DFT code (168 atoms): 27 s on one H200.", "r²SCAN in our DFT code: both charges' relaxations, the points of both curves, and the searches for lower electronic states (170 atoms): 629 s on 32 vCPUs (AMD EPYC).", "r²SCAN relaxation of the perfect supercell, and band edges in the primitive cell, in our DFT code (168 atoms): 9 s on 32 vCPUs (AMD EPYC)."]}